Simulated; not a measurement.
{"formula": "SrRuO3", "space_group": "Pnma", "property": "Bader charges", "method": {"name": "r²SCAN, with Bader's analysis of the density", "program": "our DFT code", "known_error": "In our tests on over 100 crystals, our DFT code's and VASP's mean charges of an element differed by 0.01 e in the median, and by about 0.3 e at most, in perchlorates, where our DFT code's match a calculation with all the electrons."}, "notes": ["A Bader charge is not an oxidation state: in a salt it's usually smaller, and in an alloy it also counts how the atoms share the space.", "Our own script averages the atoms' charges, and gives any maximum of the density on a bond between two like atoms of a non-metal or metalloid to those atoms.", "Electrons between the atoms, as in an electride, count as an atom's unless the density has a maximum there.", "The remaining notes are on the crystal's structure and ground state.", "Without a U, r²SCAN can turn an insulating oxide or halide with moments into a metal.", "r²SCAN can give a metal moments that are too large, or that the real one lacks, and can choose the wrong order."], "caution": "The crystal's structure or ground state is in some doubt; see the notes after the results.", "structure": {"cell": {"a": 5.543, "b": 7.848, "c": 5.579}, "sites": [["Sr", "4c", 0.0227, 0.25, 0.4968], ["Ru", "4a", 0, 0, 0], ["O", "4c", 0.4957, 0.25, 0.556], ["O", "8d", 0.2206, 0.5291, 0.7208]], "relaxed_in": "r²SCAN", "starting_structure": "a calculated one from the Materials Project"}, "values": {"mean_charges_e": {"Sr": 1.63, "Ru": 1.84, "O": -1.16}, "mean_basin_volumes_Å3": {"Sr": 15.2, "Ru": 10.4, "O": 11.7}}, "ground_state": {"method": "r²SCAN", "program": "our DFT code", "energy_above_hull_meV_per_atom": 0, "magnetic_order": "ferromagnetic"}, "notes_on_the_results": {"notes": ["The remaining notes are on the crystal's structure and ground state.", "The ground state leaves out spin–orbit coupling, which is strong on Ru, and can change or remove the moments, and with them the order and any gap."]}, "run_times": {"this_property": ["Our DFT code, r²SCAN single point with Bader charges (20 atoms, 392 k-points, spin-polarised): 43 s on 16 vCPUs (Intel Xeon)."]}}